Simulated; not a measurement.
{"formula": "ScVO4", "space_group": "P2/c", "property": "band gap under pressure", "method": {"name": "r²SCAN, from cells of slightly less and more volume with the shape and atoms relaxed, at 0 K", "program": "dft", "known_error": "In our tests of r²SCAN on nine mostly stiff crystals without moments, the gap's dE/d ln V was on average 1.0 eV from the measured one and its dE/dP 7 meV per GPa, though a soft crystal's error per GPa can be many times that."}, "notes": ["The remaining notes are on the crystal's structure and ground state.", "In our tests on thirteen oxides of pentavalent V, the gap in r²SCAN was from 13% narrower than the measured one to 30% wider, and more often wider."], "caution": "Some of these results are doubtful; see the notes after them.", "structure": {"cell": {"a": 4.75, "b": 5.249, "c": 4.947, "beta": 96.97}, "sites": [["Sc", "2e", 0, 0.2473, 0.25], ["V", "2f", 0.5, 0.6972, 0.25], ["O", "4g", 0.2512, 0.0971, 0.5981], ["O", "4g", 0.2653, 0.4215, -0.0023]], "relaxed_in": "r²SCAN", "starting_structure": "a calculated one from the Open Quantum Materials Database"}, "values": {"gap_slope_with_pressure_meV_per_GPa": null, "gap_slope_with_log_volume_eV": null, "least_direct_gap_slope_with_log_volume_eV": null, "hydrostatic_bulk_modulus_GPa": 144}, "measured": ["Measured on ScVO4 (zircon, I41/amd): bulk modulus 178 GPa (300 K, high-pressure powder XRD)."], "ground_state": {"method": "r²SCAN", "program": "dft", "energy_above_hull_meV_per_atom": 57, "band_gap_eV": 2.22, "magnetic_order": "none"}, "notes_on_the_results": {"notes": ["With 2% less and more volume (steps of 0.02 in ln V), and the shape and atoms relaxed, the pressure changes by +3.17 and −2.61 GPa, which is a bulk modulus of 144 GPa. Each 1% of volume changes a by 0.17%, b by 0.70% and c by 0.10%, and the angles too.", "The r²SCAN gap changes by −22 meV when squeezed and by +31 meV when stretched. Those make no single slope. The squeezed side alone gives a dE/d ln V of 1.10 eV and the stretched side 1.56, and neither counts as a result.", "The least direct gap changes by +20 meV when squeezed and by −9 meV when stretched. Those make no single slope. The squeezed side alone gives a dE/d ln V of −1.02 eV and the stretched side −0.45, and neither counts as a result.", "The remaining notes are on the crystal's structure and ground state.", "The crystal lies 57 meV per atom above another structure of this formula, a measured one (COD 4501809) in space group I4_1/amd."]}, "run_times": {"this_property": ["r²SCAN relaxation in a fixed cell, 9 runs (12 atoms, 300 k-points): from 10 s (2 steps) to 20 s (6 steps) on 16 vCPUs (AMD EPYC), summing to 2.2 min.", "r²SCAN single point with band energies, 3 runs (12 atoms, 90 k-points, bands at 74 k-points): 11 to 12 s each on 4 vCPUs (AMD EPYC), summing to 35 s.", "Together these used 38 vCPU-minutes."]}}